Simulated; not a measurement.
{"formula": "Sr6TaO8", "space_group": "Fm-3m", "property": "Bader charges", "method": {"name": "r²SCAN, with Bader's analysis of the density", "program": "our DFT code", "known_error": "In our tests on over 100 crystals, our DFT code's and VASP's mean charges of an element differed by 0.01 e in the median, and by about 0.3 e at most, in perchlorates, where our DFT code's match a calculation with all the electrons."}, "notes": ["A Bader charge is not an oxidation state: in a salt it's usually smaller, and in an alloy it also counts how the atoms share the space.", "Our own script averages the atoms' charges, and gives any maximum of the density on a bond between two like atoms of a non-metal or metalloid to those atoms.", "Electrons between the atoms, as in an electride, count as an atom's unless the density has a maximum there.", "The values leave out spin–orbit coupling.", "The remaining notes are on the crystal's structure and ground state.", "Without a U, r²SCAN can turn an insulating oxide or halide with moments into a metal.", "r²SCAN can give a metal moments that are too large, or that the real one lacks, and can choose the wrong order."], "values": {"mean_charges_e": {"Sr": 1.54, "Ta": 2.95, "O": -1.5}, "mean_basin_volumes_Å3": {"Sr": 18.2, "Ta": 9.1, "O": 17.5}, "electrons_outside_the_atoms_per_formula_unit": 0.15}, "structure": {"cell": {"a": 10.187}, "sites": [["Sr", "24d", 0, 0.25, 0.25], ["Ta", "4a", 0, 0, 0], ["O", "8c", 0.25, 0.25, 0.25], ["O", "24e", 0.1972, 0, 0]], "relaxed_in": "r²SCAN", "starting_structure": "a calculated one from the Alexandria database"}, "ground_state": {"method": "r²SCAN", "program": "our DFT code", "energy_above_hull_meV_per_atom": 63, "magnetic_order": "ferromagnetic", "kind_of_order_is_decided_in_this_method": false}, "notes_on_the_results": {"notes": ["The density has maxima away from the nuclei, whose 0.15 electrons per formula unit belong to no atom.", "The basins leave out 2% of the cell, where the density is under 0.001 electrons per bohr³ or belongs to no atom.", "The remaining notes are on the crystal's structure and ground state.", "The ground state's Fermi level lies about 1.1 eV above a gap of about 3.3 eV, with 1 electron between them for every 15 atoms."]}, "run_times": {"this_property": ["Our DFT code, r²SCAN single point with Bader charges (15 atoms, 7×7×7 k-mesh, spin-polarised): 33 s on 4 vCPUs (AMD EPYC)."]}}